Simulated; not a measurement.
{"formula": "Bi(NO3)(SeO3)", "space_group": "C2/c", "property": "effective masses", "method": {"name": "r²SCAN+rVV10 without spin–orbit coupling or phonons, as the bare bands' conductivity masses, averaged over each edge's carriers at 300 K", "program": "The DFT code and BoltzTraP2 26.3.1"}, "notes": ["The layers lie in the bc plane.", "A carrier's mass is the harmonic mean over directions.", "The distance to the next band is the least at one k-point, among the states within 0.1 eV of the edge.", "Spin–orbit coupling on its heavy atoms can change the masses markedly.", "Coordinates of k are in the reciprocal axes of the conventional cell.", "The remaining notes are on the crystal's structure and ground state.", "Without spin–orbit coupling, a wide gap in r²SCAN+rVV10 of an oxide of Bi is typically within about 10% of the measured edge of absorption.", "With spin–orbit coupling a gap in r²SCAN+rVV10 is usually too narrow, so it needn't be nearer the real one than the gap without."], "caution": "Some of these results are doubtful; see the notes after them.", "values": {"electron_mass_mₑ": 4.3, "electron_masses_by_direction_mₑ": {"at 8° from the normal to the bc plane": 3.0, "along b": 3.5, "at 8° from c": 13}, "electron_mass_within_layers_mₑ": 5.3, "electron_density_of_states_mass_mₑ": 5.2, "effective_density_of_conduction_states_at_300_K_per_cm3": 3e+20, "conduction_bottom_at": "zone-boundary point k = (1, 0, 0)", "distance_to_the_next_conduction_band_eV": 0.0, "hole_mass_mₑ": 3.1, "hole_masses_by_direction_mₑ": {"at 7° from the normal to the bc plane": 2.4, "along b": 2.6, "at 7° from c": 6.6}, "hole_mass_within_layers_mₑ": 3.7, "hole_density_of_states_mass_mₑ": 4.3, "effective_density_of_valence_states_at_300_K_per_cm3": 2.2e+20, "valence_top_at": "near k = (0.33, 0, −0.51)", "distance_to_the_next_valence_band_eV": 0.0}, "structure": {"cell": {"a": 15.289, "b": 4.907, "c": 14.026, "beta": 112.85}, "sites": [["Bi", "8f", 0.1932, 0.161, 0.1022], ["N", "8f", 0.0555, 0.3443, 0.597], ["Se", "8f", 0.1342, 0.1175, 0.3289], ["O", "8f", 0.0068, 0.1439, 0.596], ["O", "8f", 0.0391, 0.4245, 0.1223], ["O", "8f", 0.1265, 0.3182, 0.57], ["O", "8f", 0.1704, 0.4452, 0.3436], ["O", "8f", 0.1977, 0.0253, 0.7631], ["O", "8f", 0.2038, 0.0369, 0.9433]], "relaxed_in": "r²SCAN+rVV10", "starting_structure": "a calculated one from the Open Quantum Materials Database"}, "ground_state": {"method": "r²SCAN+rVV10", "program": "dft", "energy_above_hull_meV_per_atom": 0, "magnetic_order": "none"}, "notes_on_the_results": {"notes": ["The remaining notes are on the crystal's structure and ground state.", "The ground state's band edges weren't searched for again with spin–orbit coupling, so its gap with that may be too wide."], "on_the_method": {"known_error": "We have no test on bands as narrow as its electrons' and holes', whose masses depend strongly on the functional, and whose real carriers often hop as small polarons."}}, "run_times": {"this_property": ["r²SCAN+rVV10 single point with band energies, 7 runs (36 atoms, 25 k-points): from 9 s (bands at 2 k-points) to 1.8 min (bands at 320 k-points) on 16 vCPUs (AMD EPYC), summing to 5.4 min.", "BoltzTraP2, band interpolation and Boltzmann transport (36 atoms, 9 bands, 484 irreducible k-points): 23 s on 4 vCPUs (AMD EPYC).", "Together these used 87 vCPU-minutes."]}}